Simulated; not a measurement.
{"formula": "CuAlSe2", "space_group": "R3m", "property": "Bader charges", "method": {"name": "r²SCAN, with Bader's analysis of the density", "program": "our DFT code", "known_error": "In our tests on over 100 crystals, our DFT code's and VASP's mean charges of an element differed by 0.01 e in the median, and by about 0.3 e at most, in perchlorates, where our DFT code's match a calculation with all the electrons."}, "notes": ["Sites are numbered by element in the order of the structure's list, and are given only where an element's atoms differ by 0.05 e or more.", "A Bader charge is not an oxidation state: in a salt it's usually smaller, and in an alloy it also counts how the atoms share the space.", "Our own script averages the atoms' charges, and gives any maximum of the density on a bond between two like atoms of a non-metal or metalloid to those atoms.", "Electrons between the atoms, as in an electride, count as an atom's unless the density has a maximum there.", "The remaining notes are on the crystal's structure and ground state.", "r²SCAN puts Cu's and Ag's filled d levels too high, so such a compound's gap is typically 0.6 to 1.1 eV too narrow, and can close."], "values": {"mean_charges_e": {"Cu": 0.39, "Al": 2.15, "Se": -1.27}, "charges_of_unlike_sites_e": {"Se1": -1.1, "Se2": -1.44}, "mean_basin_volumes_Å3": {"Cu": 15.1, "Al": 7.1, "Se": 32.6}}, "structure": {"cell": {"a": 3.974, "c": 19.153}, "sites": [["Cu", "3a", 0, 0, 0], ["Al", "3a", 0, 0, 0.4798], ["Se", "3a", 0, 0, 0.3599], ["Se", "3a", 0, 0, 0.8664]], "relaxed_in": "r²SCAN", "starting_structure": "a calculated one from the Alexandria database"}, "ground_state": {"method": "r²SCAN", "program": "our DFT code", "energy_above_hull_meV_per_atom": 99, "magnetic_order": "none"}, "notes_on_the_results": {"notes": ["The remaining notes are on the crystal's structure and ground state.", "The crystal lies 99 meV per atom above another structure of this formula, a measured one (COD 1542202) in space group I-42d."]}, "run_times": {"this_property": ["Our DFT code, r²SCAN single point with Bader charges (4 atoms, 2,704 k-points): 30 s on 4 vCPUs (AMD EPYC)."]}}